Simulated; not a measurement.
{"formula": "Sr2CaBN3", "space_group": "P4/mmm", "property": "point defect", "of": {"defect": "N vacancy", "site": ["N", "1a", 0, 0, 0]}, "method": {"name": "HSE06 supercell at one k-point, with the atoms held where r²SCAN left them after a search in PBEsol, and corrected for its size", "program": "VASP 6.6.1, with our DFT code for the band gap and the permittivities, and pydefect 0.10.1 for the correction", "known_error": "Seven anion vacancies' levels were 0.5 eV from measured ones on average."}, "notes": ["A shallow level's depth isn't the hybrid's own, since the model takes its mass and permittivity from the study in r²SCAN.", "The remaining notes are on the crystal's structure and ground state.", "The gap in r²SCAN is typically 20 to 30% too narrow, by our tests."], "caution": "Some of these results are doubtful; see the notes after them.", "values": {"host_band_gap_eV": 1.7, "stable_charges": [3, 2, 1, 0], "further_charges_may_be_stable": true, "transition_levels": [{"charges": "+3/+2", "above_valence_band_eV": 0.4, "below_conduction_band_eV": 1.3}, {"charges": "+2/+1", "above_valence_band_eV": 1.23, "below_conduction_band_eV": 0.47}, {"charges": "+1/0", "above_valence_band_eV": 1.7, "below_conduction_band_eV": 0.0, "kind": "shallow donor"}]}, "structure": {"cell": {"a": 3.716, "c": 8.379}, "sites": [["Sr", "2g", 0, 0, 0.2849], ["Ca", "1c", 0.5, 0.5, 0], ["B", "1d", 0.5, 0.5, 0.5], ["N", "1a", 0, 0, 0], ["N", "2h", 0.5, 0.5, 0.3392]], "relaxed_in": "r²SCAN", "starting_structure": "a calculated one, made by putting other elements into a structure from the Materials Project or the Crystallography Open Database and relaxing it with the learned potential PET-OMat"}, "ground_state": {"method": "r²SCAN", "program": "our DFT code", "energy_above_hull_meV_per_atom": 18, "magnetic_order": "none"}, "notes_on_the_results": {"notes": ["Charges from +3 to +1 were calculated, in a supercell of 56 atoms whose images lie 10.5 Å apart. There, at one mean-value k-point, away from Γ, VASP relaxed seven defect structures with PBEsol, and then, with r²SCAN, the best at each charge that the defect held. A relaxation stops, often at its first step in the second functional, once it is predicted to gain under 4 meV more in the first or 8 meV in the second, and that gain is counted. One that runs out of steps may have up to 50 meV left. The size correction (after Kumagai and Oba) uses a static permittivity of 24 to 124 by axis. Of two sites it is on the one that is lowest at a charge of +3, by 2.88 eV in PBEsol. Its other charges were started only there, and on another site its levels may differ.", "VASP then ran HSE06 on three of the defect's structures and on the perfect cell, with the atoms held. Those are the states that were stable in r²SCAN or might become so, and the hybrid hasn't tested any other charge. The valence-band top is the perfect cell's highest level, moved by r²SCAN's step from its k-point to the true top, and the gap of 1.7 eV is HSE06's by our DFT code.", "As the Fermi level rises through the gap, the defect's charge goes from +3 to +2, then +1, then 0. (+3/+2) lies 0.40 eV above the valence-band top and 1.30 eV below the conduction-band bottom. (+2/+1) lies 1.23 eV above the valence-band top and 0.47 eV below the conduction-band bottom. (+1/0) is shallow: no supercell had that charge, and a hydrogen-like model with a calculated band mass of 0.34 free-electron masses binds it by under 0.01 eV. No negative state was found to be stable in the gap.", "Counting from the valence-band top, the study from r²SCAN's energies, in the same gap, has (+3/+2) at 0.36 eV; (+2/+1) at 1.32 eV; (+1/0) shallow, under 0.01 eV from the conduction-band bottom by a hydrogen-like model.", "At a charge of +3, its 2 nearest Sr (at first 2.39 Å away) move about 0.05 Å inwards, and its 4 nearest Ca (at first 2.63 Å away) move about 0.3 Å outwards. At a charge of +2, with one unpaired electron and 54% of the atoms' spin on two Sr and two N, its 2 nearest Sr (at first 2.39 Å away) move about 0.1 Å inwards, and its 4 nearest Ca (at first 2.63 Å away) move about 0.25 Å outwards. At a charge of +1, its 2 nearest Sr (at first 2.39 Å away) move about 0.05 Å inwards, and its 4 nearest Ca (at first 2.63 Å away) move about 0.2 Å outwards.", "No run was made at a charge of 0, so a deeper state there isn't ruled out. No run was made at a negative charge, since the search stops where PBEsol shows no level of the defect's own for more electrons, so such a state isn't ruled out. No search was made for a distortion that traps its electron on the host's atoms, and one so light is taken to stay free."]}, "run_times": {"this_property": ["Our DFT code, r²SCAN single point (7 atoms, 72 k-points): 5 s on 4 vCPUs (AMD EPYC).", "Our DFT code, HSE06 single point with band energies (7 atoms, 128 k-points, bands at 1 k-point): 24 s on 16 vCPUs (AMD EPYC).", "Our DFT code, r²SCAN single point with band energies (7 atoms, 216 k-points, bands at 4 k-points): 5 s on 4 vCPUs (AMD EPYC).", "Our DFT code, r²SCAN DFPT Γ-point phonons, permittivity and Born charges with their ground state (7 atoms, 196 k-points, further k-points of its own for the field's response): 16 s on 16 vCPUs (AMD EPYC).", "Our DFT code, r²SCAN DFPT Γ-point phonons with their ground state (7 atoms, 768 k-points): 27 s on 16 vCPUs (AMD EPYC).", "pydefect, finite-size charge corrections, 13 runs: 2 to 3 s each on 4 vCPUs (AMD EPYC), summing to 29 s.", "Its runs, timed or not, include those on the perfect crystal, and the semilocal search for the defect's structures."]}}